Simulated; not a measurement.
{"formula": "C11H9Cl2N3O", "space_group": "P-1", "property": "spin–orbit splittings at the band edges", "method": {"name": "r²SCAN with spin–orbit coupling", "program": "dft", "known_error": "In our tests on 11 semiconductors with no atom heavier than tellurium, r²SCAN's split-off energies were typically 5% under the measured ones (in Carrier and Wei, arXiv:cond-mat/0403409), while its gaps are usually too narrow, and its spin splittings have had only one test against measurement (Sakano et al., arXiv:1205.3005)."}, "notes": ["The bands, and so the gap, were made self-consistent with spin–orbit coupling, with no atom moved.", "The crystal has an inversion, which with time reversal keeps every level twofold, so no band's spins are split.", "Coordinates of k are in the reciprocal axes of the conventional cell.", "The remaining notes are on the crystal's structure and ground state.", "In a crystal of molecules, the gap in r²SCAN+rVV10 was typically 35 to 45% narrower than by G₀W₀ in our tests."], "structure": {"cell": {"a": 6.66, "b": 6.9, "c": 12.22, "alpha": 80.84, "beta": 78.62, "gamma": 74.15}, "sites": [["C", "2i", -0.0032, 0.3738, 0.1207], ["C", "2i", 0.1878, 0.1355, 0.0317], ["C", "2i", 0.2333, 0.798, 0.5092], ["C", "2i", 0.2774, 0.5505, 0.1268], ["C", "2i", 0.3081, 0.4158, 0.3294], ["C", "2i", 0.3284, 0.2712, 0.5271], ["C", "2i", 0.3397, 0.8518, 0.4039], ["C", "2i", 0.3448, 0.7139, 0.5968], ["C", "2i", 0.424, 0.4657, 0.213], ["C", "2i", 0.4353, 0.3216, 0.4203], ["C", "2i", 0.4396, 0.1833, 0.6142], ["H", "2i", 0.1303, 0.5176, 0.8357], ["H", "2i", 0.0637, 0.82, 0.5225], ["H", "2i", 0.1413, 0.6668, 0.1595], ["H", "2i", 0.1573, 0.3062, 0.5423], ["H", "2i", 0.2385, -0.0008, 0.9901], ["H", "2i", 0.2567, 0.676, 0.6781], ["H", "2i", 0.3609, 0.6179, 0.0508], ["H", "2i", 0.4553, 0.6687, 0.814], ["H", "2i", 0.509, 0.5791, 0.2173], ["O", "2i", 0.1152, 0.4537, 0.3487], ["N", "2i", 0.0152, 0.7895, 0.9194], ["N", "2i", 0.1949, 0.395, 0.0973], ["N", "2i", 0.3211, 0.2427, 0.0395], ["Cl", "2i", 0.1977, 0.9589, 0.2966], ["Cl", "2i", 0.3054, 0.1192, 0.7451]], "relaxed_in": "r²SCAN+rVV10", "starting_structure": "a measured one from the Crystallography Open Database"}, "values": {"r²SCAN_gap_without_the_coupling_eV": 3.02, "r²SCAN_gap_with_the_coupling_eV": 3.02, "valence_top_at": "near k = (0.29, 0.29, −0.08)", "conduction_bottom_at": "Γ", "valence_spin_splitting_meV": 0, "valence_spin_splitting_coefficient_α_eV_Å": 0, "conduction_spin_splitting_meV": 0, "conduction_spin_splitting_coefficient_α_eV_Å": 0}, "ground_state": {"method": "r²SCAN+rVV10", "program": "dft", "energy_above_hull_meV_per_atom": 337, "magnetic_order": "none"}, "notes_on_the_results": {"notes": ["Without the coupling, neither edge is a threefold level that lies clear of the other bands, so no split-off energy is given.", "The remaining notes are on the crystal's structure and ground state.", "Its volume ends 8% smaller than in the measured structure from which it began. The calculation leaves out thermal and zero-point expansion."]}, "run_times": {"this_property": ["r²SCAN single point, 2 runs (52 atoms): 14 s (24 k-points) and 15 s (90 k-points) on 16 vCPUs.", "r²SCAN single point with band energies, 2 runs (52 atoms, 24 k-points): 20 s (bands at 81 k-points) and 22 s (bands at 30 k-points) on 16 vCPUs (Intel Xeon).", "r²SCAN+SOC single point with band energies (52 atoms, 24 k-points, with a search for the band edges over many further k-points): 38 s on 16 vCPUs (AMD EPYC).", "Together these used 29 vCPU-minutes."]}}